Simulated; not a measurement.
{"formula": "Bi2MoO6", "space_group": "Pbca", "property": "electric field gradients and quadrupole couplings", "method": {"name": "r²SCAN", "program": "dft", "known_error": "In our tests on 74 crystals, 83 quadrupole couplings of various elements lay typically 10% from the measured ones, and within 25% four times in five, though small ones can be far off."}, "notes": ["The gradients are for atoms at rest. Vzz is the tensor's principal value of largest size. A coupling is the size of eQVzz/h, for the isotope's tabulated quadrupole moment Q (Stone, IAEA, INDC(NDS)-0833, 2021, and for Bi arXiv:2503.19488). A site's number counts its element's sites in the structure's order. The gradients are calculated with harder PAW data than usual, which can change the gradients at elements other than Bi by about a tenth.", "Spin–orbit coupling is left out, which can move the gradients at and beside Bi. In our tests it moved some heavy elements' by next to nothing, and Bi's in Bi₂Se₃ by over half.", "The remaining notes are on the crystal's structure and ground state.", "A real form can lie above another if it is made at high pressure or temperature. DFT can also misrank two forms, as r²SCAN puts rutile above anatase, and hcp Co above bcc."], "caution": "The crystal's structure or ground state is in some doubt; see the notes after the results.", "structure": {"cell": {"a": 5.352, "b": 16.7, "c": 5.354}, "sites": [["Bi", "8c", 0.033, 0.1725, 0.4792], ["Mo", "4a", 0, 0, 0], ["O", "8c", 0.0112, 0.61, 0.4302], ["O", "8c", 0.2143, 0.5166, 0.7861], ["O", "8c", 0.2284, 0.7502, 0.7439]], "relaxed_in": "r²SCAN", "starting_structure": "a calculated one from the Materials Project"}, "values": {"sites": {"Bi": {"Vzz_1e21_V_per_m2": -34.8, "asymmetry": 0.33, "Vzz_axis": "at 28° to its shortest bond (to O)", "isotope": "209Bi", "quadrupole_coupling_size_MHz": 355, "highest_NQR_line_MHz": 58.6}, "Mo": {"Vzz_1e21_V_per_m2": -15.2, "asymmetry": 0.13, "isotope": "95Mo", "quadrupole_coupling_size_MHz": 8.06, "highest_NQR_line_MHz": 2.41}, "O1": {"Vzz_1e21_V_per_m2": -2.88, "asymmetry": 0.36, "isotope": "17O", "quadrupole_coupling_size_MHz": 1.78, "highest_NQR_line_MHz": 0.522}, "O2": {"Vzz_1e21_V_per_m2": -3.53, "asymmetry": 0.75, "isotope": "17O", "quadrupole_coupling_size_MHz": 2.19, "highest_NQR_line_MHz": 0.603}, "O3": {"Vzz_1e21_V_per_m2": -2.79, "asymmetry": 0.4, "isotope": "17O", "quadrupole_coupling_size_MHz": 1.73, "highest_NQR_line_MHz": 0.503}}}, "ground_state": {"method": "r²SCAN", "program": "dft", "energy_above_hull_meV_per_atom": 57, "magnetic_order": "none"}, "notes_on_the_results": {"notes": ["By Löwdin's projections, Bi's p orbital along the axis of Vzz holds 0.60 electrons, and the two across it 0.51 each on average. These counts move charge from anions to cations, so they compare only between sites with like neighbours, and to about 0.03 electron. In our tests an imbalance of under 0.2 electron followed the gradient poorly.", "The remaining notes are on the crystal's structure and ground state.", "The crystal lies 57 meV per atom above another structure of this formula, a measured one (COD 9011351) in space group Pca2_1.", "The ground state's band edges weren't searched for again with spin–orbit coupling, so its gap with that may be too wide.", "In r²SCAN, a gap as narrow as this crystal's is often half the real one, or less."]}, "run_times": {"this_property": ["r²SCAN single point with electric field gradients (36 atoms, 100 k-points, 800 eV cutoff): 43 s on 16 vCPUs (AMD EPYC).", "r²SCAN single point (36 atoms, 100 k-points): 24 s on 16 vCPUs (AMD EPYC).", "Together these used 18 vCPU-minutes."]}}